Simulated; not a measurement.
{"material": "AlN with Mg on 12.5% of the cation sites and W on 4.17% of the cation sites, stress-free", "series": ["AlN with 3n Mg on cation sites and n W on cation sites, in a cell of 48 formula units, stress-free: the number n changes"], "method": "Plane-wave PAW DFT in our DFT code, with static nuclei, in a neutral periodic cell of 48 formula units, Al40Mg6W2N48. Structures were searched with the learned potential PET-MAD, which also proposed the steps, and relaxed on r²SCAN+rVV10's forces at the k-point (¼, ¼, ¼). Values in r²SCAN, PBEsol and LDA are each relaxed again in that functional, on its own lattice, and HSE06's are single points on the r²SCAN+rVV10 structures. Energies, gaps and charges are taken on four k-points that include Γ, after a search for lower electronic states, which also tries spin in the main method, and in the others if the gap is narrow. A gap is between the last filled and the first empty level there, a defect's included. The smooth cutoff is centred at 570 eV, or 510 eV in HSE06. The cell's size and c/a are free, and it keeps its hexagonal or cubic shape. The cations are in one fixed quasi-random arrangement. Coordinations are Hoppe's effective ones, with their weighted bond lengths. The layered structure is the wurtzite's own cell, relaxed with each column's mean buckling held at zero, so it needn't be a minimum. Rock salt and zinc blende have a quasi-random arrangement of their own. Two cells' levels are lined up by the mean electrostatic potential at their N atoms. There is no vibrational, surface or interface energy.", "known_errors": ["The checks against measurements give mean differences, for r²SCAN+rVV10 unless another method is named. Our marks were set beforehand. A value's is in brackets, and changes between compositions or stresses have to be within 50% of their size, with 80% going the right way.", "The lattice constant a, against AlScN and GaScN films: 0.8% off on 13 values (mark 1%); the changes are 31% off; 9 of 9 go the right way. This met our marks.", "The ratio c/a, against AlScN, AlBN, GaScN and ZnMgO films: 0.9% off on 20 values (mark 1.5%); the changes are 33% off; 12 of 12 go the right way. This met our marks.", "The HSE06 gap, against AlScN, AlBN, AlYN and ZnMgO films: 12% off on 13 values (mark 10%); the changes are 39% off; 7 of 8 go the right way. This missed our marks.", "The dopant's share past which rock salt is lower than wurtzite, against where it first appears in films: 33% off on 4 values (mark 25%). This missed our marks. It's 49% against 35 to 40% in AlScN, 37% against 58% in ZnMgO, and 19% against 30% in AlCrN.", "Other dopants weren't checked, nor the effects of vacancies or strain.", "VASP's r²SCAN+rVV10 differs by 1% on 7 energies (of 339 meV per formula unit on average).", "In undoped crystals, on 33 energies (of 350 meV per formula unit on average), the differences from the RPA are 3% for r²SCAN+rVV10, 5% for r²SCAN, 9% for PBEsol, 6% for LDA and 4% for HSE06.", "A doped cell's stress-free phases are searched twice, the second time harder. So a lower form may remain.", "Another quasi-random arrangement of the dopants changed 36 energies between phases by 5% on average, and 27 meV per formula unit at most."], "energy_over_the_wurtzite_phase_meV_per_formula_unit": {"layered hexagonal (held flat)": {"r²SCAN+rVV10": 128.7, "r²SCAN": 139.2, "PBEsol": 100.1, "LDA": 92.7, "HSE06": 129.3, "methods_agree_on_the_sign": "yes"}, "rock salt": {"r²SCAN+rVV10": 177.3, "r²SCAN": 220.0, "PBEsol": 97.8, "LDA": 78.1, "HSE06": 176.3, "methods_agree_on_the_sign": "yes"}, "zinc blende": {"r²SCAN+rVV10": 53.3, "r²SCAN": 53.2, "PBEsol": 48.6, "LDA": 49.9, "HSE06": 56.5, "methods_agree_on_the_sign": "yes"}}, "lowest_of_these": {"r²SCAN+rVV10": "wurtzite", "r²SCAN": "wurtzite", "PBEsol": "wurtzite", "LDA": "wurtzite", "HSE06": "wurtzite"}, "changes": {"from": "AlN, stress-free", "the layered hexagonal (held flat) phase's energy over the wurtzite phase's, in meV per formula unit": {"r²SCAN+rVV10": -88.7, "r²SCAN": -88.2, "PBEsol": -84.6, "LDA": -88.5, "HSE06": -86.6, "methods_agree_on_the_sign": "yes"}, "the rock salt phase's energy over the wurtzite phase's, in meV per formula unit": {"r²SCAN+rVV10": -123.6, "r²SCAN": -122.2, "PBEsol": -110.9, "LDA": -115.9, "HSE06": -114.1, "methods_agree_on_the_sign": "yes"}, "the zinc blende phase's energy over the wurtzite phase's, in meV per formula unit": {"r²SCAN+rVV10": 5.4, "r²SCAN": 4.9, "PBEsol": 4.1, "LDA": 4.8, "HSE06": 4.2, "methods_agree_on_the_sign": "yes"}, "the wurtzite phase's gap, in eV": {"r²SCAN+rVV10": -3.27, "r²SCAN": -3.26, "PBEsol": -2.74, "LDA": -3.09, "HSE06": -3.15, "methods_agree_on_the_sign": "yes"}, "the wurtzite phase's last filled and first empty levels, in eV": {"HSE06": [0.89, -2.26]}}, "phases": {"wurtzite": {"search": "PET-MAD relaxed 51 starts, of which 51 kept this phase, and r²SCAN+rVV10 refined 2.", "r²SCAN+rVV10": {"a_A": 3.157, "c_A": 4.994, "c_over_a": 1.582, "mean_u": 0.3851, "least_and_most_buckling_of_a_column_A": [0.41, 0.66], "volume_per_cation_site_A3": 21.55, "by_element": {"Al": {"coordination": 3.9, "bond_A": 1.888, "bader_charge_e": 2.5}, "Mg": {"coordination": 3.9, "bond_A": 2.045, "bader_charge_e": 1.7}, "W": {"coordination": 4.0, "bond_A": 1.871, "bader_charge_e": 2.51}, "N": {"coordination": 3.8, "bond_A": 1.902, "bader_charge_e": -2.4}}}, "r²SCAN": {"a_A": 3.161, "c_A": 5.003}, "PBEsol": {"a_A": 3.167, "c_A": 5.0}, "LDA": {"a_A": 3.142, "c_A": 4.957}, "gap_eV": {"r²SCAN+rVV10": 1.62, "r²SCAN": 1.64, "PBEsol": 1.37, "LDA": 1.33, "HSE06": 2.48}}, "layered hexagonal (held flat)": {"r²SCAN+rVV10": {"a_A": 3.331, "c_A": 4.191, "c_over_a": 1.258, "mean_u": 0.5, "least_and_most_buckling_of_a_column_A": [0.0, 0.0], "volume_per_cation_site_A3": 20.13, "by_element": {"Al": {"coordination": 4.5, "bond_A": 1.946, "bader_charge_e": 2.52}, "Mg": {"coordination": 4.8, "bond_A": 2.074, "bader_charge_e": 1.71}, "W": {"coordination": 4.6, "bond_A": 1.93, "bader_charge_e": 2.55}, "N": {"coordination": 4.5, "bond_A": 1.959, "bader_charge_e": -2.42}}}, "r²SCAN": {"a_A": 3.335, "c_A": 4.198}, "PBEsol": {"a_A": 3.343, "c_A": 4.196}, "LDA": {"a_A": 3.317, "c_A": 4.154}, "gap_eV": {"r²SCAN+rVV10": 1.13, "r²SCAN": 1.14, "PBEsol": 0.91, "LDA": 0.88, "HSE06": 1.89}, "last_filled_and_first_empty_levels'_shifts_from_the_wurtzite_phase_eV": {"HSE06": [0.49, -0.1]}}, "rock salt": {"search": "PET-MAD relaxed 51 starts, of which 51 kept this phase, and r²SCAN+rVV10 refined 2.", "r²SCAN+rVV10": {"a_A": 4.088, "volume_per_cation_site_A3": 17.08, "by_element": {"Al": {"coordination": 5.9, "bond_A": 2.027, "bader_charge_e": 2.54}, "Mg": {"coordination": 5.9, "bond_A": 2.115, "bader_charge_e": 1.72}, "W": {"coordination": 5.7, "bond_A": 2.0, "bader_charge_e": 2.67}, "N": {"coordination": 5.8, "bond_A": 2.036, "bader_charge_e": -2.44}}}, "r²SCAN": {"a_A": 4.093}, "PBEsol": {"a_A": 4.098}, "LDA": {"a_A": 4.062}, "gap_eV": {"r²SCAN+rVV10": 1.31, "r²SCAN": 1.34, "PBEsol": 1.02, "LDA": 0.97, "HSE06": 2.02}, "last_filled_and_first_empty_levels'_shifts_from_the_wurtzite_phase_eV": {"HSE06": [0.18, -0.28]}}, "zinc blende": {"search": "PET-MAD relaxed 51 starts, of which 51 kept this phase, and r²SCAN+rVV10 refined 2.", "r²SCAN+rVV10": {"a_A": 4.425, "volume_per_cation_site_A3": 21.66, "by_element": {"Al": {"coordination": 3.9, "bond_A": 1.892, "bader_charge_e": 2.49}, "Mg": {"coordination": 3.8, "bond_A": 2.031, "bader_charge_e": 1.69}, "W": {"coordination": 4.0, "bond_A": 1.868, "bader_charge_e": 2.48}, "N": {"coordination": 3.8, "bond_A": 1.904, "bader_charge_e": -2.39}}}, "r²SCAN": {"a_A": 4.431}, "PBEsol": {"a_A": 4.436}, "LDA": {"a_A": 4.4}, "gap_eV": {"r²SCAN+rVV10": 1.27, "r²SCAN": 1.28, "PBEsol": 1.04, "LDA": 0.99, "HSE06": 2.11}, "last_filled_and_first_empty_levels'_shifts_from_the_wurtzite_phase_eV": {"HSE06": [0.25, -0.12]}}}, "r²SCAN+rVV10_structure_of_the_wurtzite_phase": {"cell_A": [[9.472, 0.0, 0.0], [0.0, 10.937, 0.0], [0.0, 0.0, 9.987]], "fractional_positions": {"Al": "0.0075 0.0031 0.0045; 0.1646 0.2514 0.0035; 0.9988 0.1652 0.2529; 0.1626 0.4148 0.2520; 0.0001 0.9998 0.4997; 0.1638 0.2517 0.4982; 0.9997 0.1658 0.7500; 0.1592 0.4119 0.7522; 0.0030 0.5027 0.0015; 0.1666 0.7492 0.0037; 0.0044 0.6681 0.2495; 0.1633 0.9148 0.2521; 0.9991 0.5008 0.4996; 0.1638 0.7535 0.5006; 0.0015 0.6696 0.7499; 0.1645 0.9167 0.7502; 0.3247 0.0022 0.0042; 0.4923 0.2486 0.0083; 0.3286 0.1682 0.2537; 0.5014 0.4146 0.2521; 0.4997 0.2480 0.4884; 0.3241 0.1613 0.7525; 0.3236 0.5026 0.0101; 0.4977 0.7392 0.0042; 0.4896 0.9124 0.2552; 0.5033 0.7519 0.5027; 0.4989 0.9188 0.7403; 0.8422 0.2547 0.0053; 0.6697 0.1733 0.2543; 0.6688 0.9977 0.4979; 0.8355 0.2519 0.5004; 0.6738 0.1643 0.7428; 0.8413 0.4165 0.7484; 0.6737 0.5019 0.0045; 0.8371 0.7411 0.0053; 0.8457 0.9104 0.2548; 0.6703 0.5012 0.4916; 0.8343 0.7469 0.4995; 0.6692 0.6765 0.7491; 0.8373 0.9151 0.7392", "Mg": "0.3307 0.9988 0.4971; 0.3333 0.6690 0.2519; 0.3310 0.5011 0.4828; 0.3308 0.6741 0.7393; 0.8354 0.4188 0.2515; 0.6647 0.6676 0.2504", "W": "0.5013 0.4126 0.7450; 0.6679 0.9998 0.9971", "N": "0.9988 0.0022 0.1908; 0.1625 0.2470 0.1910; 0.9975 0.1653 0.4440; 0.1515 0.4110 0.4397; 0.9982 0.0029 0.6932; 0.1645 0.2482 0.6928; 0.9998 0.1664 0.9406; 0.1660 0.4147 0.9404; 0.0114 0.5064 0.1858; 0.1571 0.7578 0.1879; 0.9986 0.6652 0.4416; 0.1524 0.9148 0.4375; 0.0025 0.5019 0.6940; 0.1512 0.7592 0.6897; 0.0002 0.6668 0.9389; 0.1653 0.9177 0.9424; 0.3310 0.0034 0.1930; 0.5008 0.2442 0.1930; 0.3315 0.1786 0.4401; 0.5142 0.4100 0.4443; 0.3327 0.9999 0.7056; 0.5008 0.2445 0.6932; 0.3323 0.1682 0.9434; 0.4996 0.4120 0.9346; 0.3332 0.4830 0.1943; 0.5014 0.7644 0.1816; 0.3339 0.6806 0.4594; 0.5135 0.9155 0.4386; 0.3365 0.4830 0.7002; 0.5133 0.7596 0.6941; 0.3317 0.6632 0.9497; 0.5030 0.9219 0.9421; 0.6686 0.0022 0.1823; 0.8339 0.2382 0.1886; 0.6690 0.1642 0.4437; 0.8335 0.4163 0.4596; 0.6696 0.0017 0.6947; 0.8333 0.2503 0.6947; 0.6651 0.1667 0.9403; 0.8349 0.4161 0.9391; 0.6546 0.4923 0.1830; 0.8439 0.7552 0.1881; 0.6685 0.6653 0.4571; 0.8334 0.9165 0.4434; 0.6652 0.5013 0.6977; 0.8357 0.7511 0.6930; 0.6692 0.6658 0.9396; 0.8323 0.9177 0.9401"}}, "run_times": ["one phase's search with PET-MAD, and its r²SCAN+rVV10 relaxations in our DFT code, 6 runs (96 atoms): 104 to 364 s each on 8 vCPUs (AMD EPYC, AMD EPYC 9755, Intel Xeon).", "one route's r²SCAN+rVV10 relaxations and elastic bands in our DFT code, with starts and steps from PET-MAD (96 atoms): 725 s on 8 vCPUs (AMD EPYC 9755).", "r²SCAN+rVV10 single points in our DFT code, with a search for lower electronic states and Bader charges (96 atoms): 501 s on 8 vCPUs (AMD EPYC 9755).", "the phases, bands and saddle relaxed again in r²SCAN, in our DFT code, with steps from PET-MAD (96 atoms): 758 s on 8 vCPUs (AMD EPYC 9755).", "r²SCAN single points in our DFT code, with a search for lower electronic states (96 atoms): 260 s on 8 vCPUs (AMD EPYC 9755).", "the phases, bands and saddle relaxed again in PBEsol, in our DFT code, with steps from PET-MAD (96 atoms): 330 s on 8 vCPUs (AMD EPYC 9755).", "PBEsol single points in our DFT code, with a search for lower electronic states (96 atoms): 70 s on 8 vCPUs (AMD EPYC 9755).", "the phases, bands and saddle relaxed again in LDA, in our DFT code, with steps from PET-MAD (96 atoms): 303 s on 8 vCPUs (AMD EPYC 9755).", "LDA single points in our DFT code, with a search for lower electronic states (96 atoms): 55 s on 8 vCPUs (AMD EPYC 9755).", "HSE06 single points in our DFT code, with a search for lower electronic states (96 atoms): 84 s on one H100."]}